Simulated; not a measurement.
{"formula": "C16H14NPS2", "space_group": "Pc", "property": "band gap", "method": {"name": "HSE06, without phonons or spin–orbit coupling, but for the values that name the coupling", "program": "dft", "known_error": ""}, "notes": ["HSE06's band edges were sought on its k-mesh, at points where the ground state's bands lie at or near their edges, and where its own levels pointed to a narrower gap. So a place that symmetry doesn't fix is usually taken from those bands, and is only rough.", "Coordinates of k are in the reciprocal axes of the conventional cell."], "structure": {"cell": {"a": 8.684, "b": 9.541, "c": 9.219, "beta": 106.22}, "sites": [["C", "2a", 0, 0.0102, 0], ["C", "2a", 0.0128, 0.3729, 0.4208], ["C", "2a", 0.0572, 0.2947, 0.3118], ["C", "2a", 0.1066, 0.1159, 0.0482], ["C", "2a", 0.1136, 0.3815, 0.5671], ["C", "2a", 0.2032, 0.2228, 0.3487], ["C", "2a", 0.2586, 0.3096, 0.6051], ["C", "2a", 0.3024, 0.2294, 0.4971], ["C", "2a", 0.4102, 0.2325, 0.1572], ["C", "2a", 0.4574, 0.1955, 0.0289], ["C", "2a", 0.4767, 0.3518, 0.2387], ["C", "2a", 0.5683, 0.2763, 0.983], ["C", "2a", 0.5876, 0.4324, 0.192], ["C", "2a", 0.6343, 0.395, 0.0649], ["C", "2a", 0.7526, 0.0578, 0.3005], ["C", "2a", 0.8877, 0.1694, 0.8104], ["H", "2a", 0.0014, 0.0917, 0.5519], ["H", "2a", 0.0787, 0.4432, 0.6515], ["H", "2a", 0.337, 0.3146, 0.7193], ["H", "2a", 0.4153, 0.1724, 0.5287], ["H", "2a", 0.4064, 0.1034, 0.9635], ["H", "2a", 0.4412, 0.3835, 0.3376], ["H", "2a", 0.6028, 0.2468, 0.8826], ["H", "2a", 0.636, 0.4731, 0.7531], ["H", "2a", 0.6369, 0.0111, 0.2966], ["H", "2a", 0.7207, 0.4595, 0.0302], ["H", "2a", 0.7552, 0.079, 0.1851], ["H", "2a", 0.7699, 0.1537, 0.3666], ["H", "2a", 0.8985, 0.4271, 0.3906], ["H", "2a", 0.9768, 0.2894, 0.1984], ["P", "2a", 0.2728, 0.1141, 0.2166], ["N", "2a", 0.8802, 0.0397, 0.8711], ["S", "2a", 0.054, 0.2561, 0.9224], ["S", "2a", 0.7586, 0.2335, 0.6557]], "relaxed_in": "r²SCAN+rVV10", "starting_structure": "a measured one from the Crystallography Open Database"}, "values": {"band_gap_eV": 3.76, "gap_type": "indirect", "valence_top_at": "Γ", "conduction_bottom_at": "near k = (0.07, 0.5, 0.32)", "least_direct_gap_eV": 3.8, "least_direct_gap_at": "zone-boundary point k = (0.5, 0.5, 0)", "band_gap_with_spin_orbit_eV": 3.76}, "ground_state": {"method": "r²SCAN+rVV10", "program": "dft", "energy_above_hull_meV_per_atom": 213, "band_gap_eV": 3.06, "magnetic_order": "none"}, "notes_on_the_results": {"notes": ["Spin–orbit coupling doesn't change the gap in r²SCAN on this structure, and so is taken not to change HSE06's."]}, "run_times": {"this_property": ["HSE06 single point with band energies (68 atoms, 8 k-points, bands at 6 k-points): 30 s on 32 vCPUs (Intel Xeon).", "r²SCAN single point, 2 runs (68 atoms): 15 s (16 k-points) and 57 s (60 k-points) on 16 vCPUs (Intel Xeon).", "r²SCAN single point with band energies, 3 runs (68 atoms, 16 k-points): from 30 s (bands at 10 k-points) to 77 s (bands at 48 k-points) on 16 vCPUs (Intel Xeon), summing to 3.0 min.", "r²SCAN+SOC single point with band energies (68 atoms, 16 k-points, with a search for the band edges over many further k-points): 3.6 min on 16 vCPUs (Intel Xeon).", "Together these used 2.4 vCPU-hours.", "Of these, the runs added for a study of the band edges with spin–orbit coupling (methods run: r²SCAN, r²SCAN+SOC) used 2.1 vCPU-hours.", "A calculation may also rest on runs that weren't added for it."]}}